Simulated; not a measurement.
{"formula": "C6PF15", "space_group": "R-3", "property": "orbital make-up of the electronic states", "method": {"name": "r²SCAN+rVV10, with Löwdin's projections of the states", "program": "our DFT code", "known_error": "In our tests on 61 crystals, our DFT code and VASP agreed within 0.05 eV on a centre and 1 point on a share nine times in ten, but another choice of orbitals often changes a share by 10 to 60% of itself, and typically moves a centre by 0.1 eV, or by 0.3 for an early metal's d and 0.7 for a metal's p."}, "notes": ["Our DFT code projects the states on free atoms' orbitals, made orthogonal by Löwdin's method, and our own script averages over energy, so counts and shares are approximate.", "A shell's centre is the mean energy of the middle 80% of its filled states, over all its element's atoms, and its marks are the means around their 10% and 90% points. Its count includes its share of the bonds, so a formally empty shell has one too.", "What a shell has below the lowest energy that is counted, as in the 2s bands of N, O and F, is left out, so its count can be short.", "Energies are from the valence-band top, and states are counted down to −12 eV. A shell may have gaps between its marks, so its centre is a mean and needn't be a level. Weight in a distant band can pull a mark far out, and the centre too.", "The shares of the highest filled and the lowest empty state are means over any states that are degenerate with them. Those within 0.3 eV can differ, since a flatter band nearby can outweigh that state.", "The rest of the states lies in shells that aren't named, such as most elements' outer s, or in no orbital, as between the atoms.", "The remaining notes are on the crystal's structure and ground state.", "In a crystal of molecules, the gap in r²SCAN+rVV10 was typically 35 to 45% narrower than by G₀W₀ in our tests."], "values": {"filled_shells": {"C 2p": {"electrons_per_atom": 1.6, "centre_eV": -7.46, "lower_mark_eV": -9.8, "upper_mark_eV": -2.0}, "P 3p": {"electrons_per_atom": 2.9, "centre_eV": -2.15, "lower_mark_eV": -7.6, "upper_mark_eV": 0.0}, "F 2p": {"electrons_per_atom": 5.2, "centre_eV": -5.19, "lower_mark_eV": -9.0, "upper_mark_eV": -3.1}}, "shares_within_0.3_eV_of_the_valence_band_top_percent": {"P 3p": 59, "F 2p": 18, "C 2p": 7, "the rest": 16}, "shares_within_0.3_eV_of_the_conduction_band_bottom_percent": {"P 3p": 40, "C 2p": 26, "F 2p": 10, "the rest": 24}, "shares_of_the_highest_filled_state_percent": {"P 3p": 59, "F 2p": 18, "C 2p": 7, "the rest": 16}, "shares_of_the_lowest_empty_state_percent": {"P 3p": 40, "C 2p": 26, "F 2p": 10, "the rest": 24}}, "structure": {"cell": {"a": 13.198, "c": 10.484}, "sites": [["C", "18f", 0.0057, 0.1299, 0.2267], ["C", "18f", 0.0547, 0.8175, 0.6919], ["P", "6c", 0, 0, 0.3146], ["F", "18f", 0.0025, 0.2212, 0.4185], ["F", "18f", 0.0087, 0.6136, 0.4198], ["F", "18f", 0.0433, 0.8955, 0.8901], ["F", "18f", 0.0658, 0.5014, 0.3336], ["F", "18f", 0.097, 0.8814, 0.2138]], "relaxed_in": "r²SCAN+rVV10", "starting_structure": "a measured one from the Crystallography Open Database"}, "ground_state": {"method": "r²SCAN+rVV10", "program": "our DFT code", "energy_above_hull_meV_per_atom": 361, "magnetic_order": "none"}, "notes_on_the_results": {"notes": ["The remaining notes are on the crystal's structure and ground state.", "Its volume ends 7% smaller than in the measured structure from which it began. The calculation leaves out thermal and zero-point expansion."]}, "run_times": {"this_property": ["Our DFT code, r²SCAN+rVV10 single point with density of states (44 atoms, 4×4×4 k-mesh, 7×7×7 k-mesh for the density of states): 96 s on 16 vCPUs (Intel Xeon)."]}}